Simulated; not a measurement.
{"formula": "Sr6SbP3", "space_group": "P2_1/m", "property": "band gap under pressure", "method": {"name": "r²SCAN+rVV10, from cells of slightly less and more volume with the shape and atoms relaxed, at 0 K", "program": "dft", "known_error": "In our tests of r²SCAN on nine mostly stiff crystals without moments, the gap's dE/d ln V was on average 1.0 eV from the measured one and its dE/dP 7 meV per GPa, though a soft crystal's error per GPa can be many times that."}, "notes": ["The slopes leave out spin–orbit coupling, which can change them.", "The remaining notes are on the crystal's structure and ground state.", "Without spin–orbit coupling, a narrow gap in r²SCAN+rVV10 of a compound of Sb, Te, Hg or Tl can be too wide as well as too narrow."], "values": {"gap_slope_with_pressure_meV_per_GPa": 35.8, "gap_slope_with_log_volume_eV": -1.35, "least_direct_gap_slope_with_log_volume_eV": -1.35, "hydrostatic_bulk_modulus_GPa": 37.6}, "structure": {"cell": {"a": 12.219, "b": 4.603, "c": 12.625, "beta": 106.86}, "sites": [["Sr", "2e", 0.0344, 0.25, 0.399], ["Sr", "2e", 0.099, 0.25, 0.941], ["Sr", "2e", 0.3787, 0.25, 0.5472], ["Sr", "2e", 0.5776, 0.25, 0.9104], ["Sr", "2e", 0.7015, 0.25, 0.2364], ["Sr", "2e", 0.7786, 0.25, 0.7253], ["Sb", "2e", 0.4396, 0.25, 0.3001], ["P", "2e", 0.0498, 0.25, 0.1693], ["P", "2e", 0.335, 0.25, 0.9165], ["P", "2e", 0.817, 0.25, 0.4886]], "relaxed_in": "r²SCAN+rVV10", "starting_structure": "a guess, made by putting other elements into another crystal's structure, and relaxing or resizing it with learned potentials"}, "ground_state": {"method": "r²SCAN+rVV10", "program": "dft", "energy_above_hull_meV_per_atom": 2, "band_gap_eV": 1.09, "band_gap_with_spin_orbit_eV": 1.06, "magnetic_order": "none"}, "notes_on_the_results": {"notes": ["With 2% less and more volume (steps of 0.02 in ln V), and the shape and atoms relaxed, the pressure changes by +0.78 and −0.72 GPa, which is a bulk modulus of 37.6 GPa. Each 1% of volume changes a by 0.38%, b by 0.33% and c by 0.29%, and the angles too.", "The r²SCAN+rVV10 gap changes by +26 meV when squeezed and by −28 meV when stretched, so dE/d ln V is −1.35 eV and dE/dP is 35.8 meV per GPa.", "The gap stays direct, so the least direct gap has nearly the same slope."]}, "run_times": {"this_property": ["r²SCAN+rVV10 relaxation in a fixed cell, 7 runs (20 atoms, 60 k-points): from 25 s (3 steps) to 42 s (4 steps) on 16 vCPUs (AMD EPYC), summing to 3.9 min.", "r²SCAN+rVV10 single point with band energies, 3 runs (20 atoms, 16 k-points, bands at 50 k-points): 18 to 23 s each on 16 vCPUs (AMD EPYC), summing to 59 s.", "Together these used 78 vCPU-minutes."]}}